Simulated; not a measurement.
{"formula": "Fe4Co2GeSi", "space_group": "P-4m2", "property": "electric field gradients and quadrupole couplings", "method": {"name": "r²SCAN", "program": "dft", "known_error": "In our tests on 74 crystals, none a known magnet or with a U, 83 quadrupole couplings lay typically 10% from the measured ones, but small ones can be far off, and in four salts with nearly degenerate d orbitals Fe's Mössbauer splittings were mostly 1.6 to 3 times too large."}, "notes": ["The gradients are for atoms at rest. Vzz is the tensor's principal value of largest size. A coupling is the size of eQVzz/h, for the isotope's tabulated quadrupole moment Q (Stone, IAEA, INDC(NDS)-0833, 2021). A site's number counts its element's sites in the structure's order.", "The gradients are those of the magnetic state, whose order, uneven filling of the orbitals or slight distortion can give a site a gradient or an asymmetry that the structure's symmetry forbids. Where it makes a site's atoms differ, the largest is given. An NQR line leaves out the hyperfine field of that order, which would split it.", "The remaining notes are on the crystal's structure and ground state.", "r²SCAN puts the magnetic metals Cr, Fe and Co too low in energy beside many of their compounds, so one that has been made can seem unstable, most of all where that element is among its competing phases.", "r²SCAN can give a metal moments that are too large, or that the real one lacks, and can choose the wrong order."], "caution": "Some of these results are doubtful; see the notes after them.", "structure": {"cell": {"a": 3.978, "c": 5.635}, "sites": [["Fe", "1a", 0, 0, 0], ["Fe", "1c", 0.5, 0.5, 0.5], ["Fe", "2g", 0, 0.5, 0.2549], ["Co", "2g", 0, 0.5, 0.7445], ["Ge", "1b", 0.5, 0.5, 0], ["Si", "1d", 0, 0, 0.5]], "relaxed_in": "r²SCAN", "starting_structure": "a calculated one from the Open Quantum Materials Database"}, "values": {"sites": {"Fe1": {"Vzz_1e21_V_per_m2": -0.45, "asymmetry": 0.0}, "Fe2": {"Vzz_1e21_V_per_m2": 0.49, "asymmetry": 0.0}, "Fe3": {"Vzz_1e21_V_per_m2": -0.34, "asymmetry": 0.33}, "Co": {"Vzz_1e21_V_per_m2": -0.39, "asymmetry": 0.3, "Vzz_axis": "at right angles to c", "isotope": "59Co", "quadrupole_coupling_size_MHz": 3.92, "highest_NQR_line_MHz": 0.832}, "Ge": {"Vzz_1e21_V_per_m2": 0.04}, "Si": {"Vzz_1e21_V_per_m2": 0.01}}}, "ground_state": {"method": "r²SCAN", "program": "dft", "energy_above_hull_meV_per_atom": 49, "magnetic_order": "ferromagnetic"}, "notes_on_the_results": {"notes": ["By Löwdin's projections, Co's d orbitals hold 7.96 electrons, and dxy + dx²−y² − (dxz + dyz)/2 − dz² is 0.00, with z along the axis of Vzz. These counts move charge from anions to cations, so they compare only between sites with like neighbours, and to about 0.03 electron. A positive imbalance makes Vzz more positive, but uneven p orbitals, which aren't counted, often outweigh it.", "At Fe1, Fe2, Fe3, Ge and Si, a coarser mesh of k-points may change the gradient by up to a quarter, or by 0.04 × 10²¹ V/m² where it is small.", "At Ge the asymmetry comes out as 0.00, and 73Ge's coupling and highest NQR line as 0.177 and 0.029 MHz. Only Vzz is given as a value, and it shows only that the gradient is near zero, since in a metal so small a one may be mostly the k-mesh's noise.", "At Si the asymmetry comes out as 0.00. Only Vzz is given as a value, and it shows only that the gradient is near zero, since in a metal so small a one may be mostly the k-mesh's noise."]}, "run_times": {"this_property": ["r²SCAN single point with electric field gradients, 2 runs (8 atoms, spin-polarised): 75 s (2,048 k-points) and 2.0 min (4,356 k-points) on 16 vCPUs (AMD EPYC).", "r²SCAN single point (8 atoms, 972 k-points, spin-polarised): 1.9 min on 4 vCPUs (AMD EPYC).", "Together these used 61 vCPU-minutes."]}}